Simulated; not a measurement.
{"formula": "CePd2Zn3", "space_group": "P6/mmm", "property": "relaxed structure and formation energy", "method": {"name": "r²SCAN", "program": "dft", "known_error": "On alloys and other crystals with few anions or none in our tests, it missed measured formation enthalpies by 0.05 eV per atom and volumes by 1.5% on average."}, "notes": ["A learned potential took the relaxation's first steps, and DFT finished it. No distortion of lower symmetry was looked for, except any that an order of spins or orbitals brings, so the crystal may be unstable against one.", "The hull is built from a list of measured and predicted phases of these elements, in the same method. Most of those were relaxed by a learned potential and then loosely by DFT, which in a few left the potential's cell as it was.", "In our tests the cohesive energies of 22 transition metals missed by 0.4 eV per atom on average, and a compound carries its elements' errors in proportion.", "The states at the Fermi level are averaged over about 0.1 eV.", "Our list of phases has no other structure of this formula, so none was compared.", "r²SCAN leaves the 4f electron of trivalent Ce at the Fermi level, which can make an insulator a metal. A partly filled 4f shell has several states in r²SCAN, and a calculation can end in one that is up to 0.1 eV per atom above the lowest.", "r²SCAN can give a metal moments that are too large, or that the real one lacks, and can choose the wrong order.", "The moment on Ce is the spin alone, without the orbital moment, which opposes the spin and is usually larger."], "caution": "Some of these results are doubtful; see the notes after them.", "structure": {"cell": {"a": 5.348, "c": 4.291}, "sites": [["Ce", "1a", 0, 0, 0], ["Pd", "2c", "1/3", "2/3", 0], ["Zn", "3g", 0.5, 0, 0.5]], "relaxed_in": "r²SCAN", "before_relaxation": {"source": "a calculated one from the Materials Project", "space_group": "P6/mmm", "cell": {"a": 5.309, "c": 4.319}, "sites": [["Ce", "1a", 0, 0, 0], ["Pd", "2c", "1/3", "2/3", 0], ["Zn", "3g", 0.5, 0, 0.5]]}}, "values": {"formation_energy_eV_per_atom": -0.612, "energy_above_hull_meV_per_atom": 0, "cohesive_energy_eV_per_atom": 3.38, "band_gap_eV": 0.0, "states_at_fermi_level_per_eV_per_atom": 0.7, "unenhanced_sommerfeld_coefficient_mJ_per_K2_per_mol_of_atoms": 1.66, "density_g_per_cm3": 8.58, "volume_Å3_per_atom": 17.71, "magnetic_order": "ferromagnetic", "kind_of_order_is_decided_in_this_method": false, "net_moment_μB_per_formula_unit": 1.4, "dimensions_of_bonding": 3, "is_polar": false, "nearest_neighbours_Å": {"Pd–Zn": 2.64, "Ce–Pd": 3.09}, "neighbours": {"Ce": "6 Pd at 3.09 Å and 12 Zn at 3.43 Å", "Pd": "6 Zn at 2.64 Å, 3 Ce at 3.09 Å and 3 Pd at 3.09 Å", "Zn": "4 Pd at 2.64 Å, 4 Zn at 2.67 Å and 4 Ce at 3.43 Å [icosahedron]"}, "lowest_mixture_of_other_formulas": [{"formula": "CePd2Zn4", "space_group": "P4_2/mnm", "share_of_atoms": 0.7, "formation_energy_eV_per_atom": -0.564, "structure_is_from": "OQMD"}, {"formula": "Ce2Pd4Zn3", "space_group": "Cmce", "share_of_atoms": 0.3, "formation_energy_eV_per_atom": -0.696, "structure_is_from": "Alexandria"}], "energy_above_that_mixture_meV_per_atom": -9}, "notes_on_the_results": {"notes": ["The formation energy is relative to fcc Ce, fcc Pd (ferromagnetic in r²SCAN, unlike the real metal; the moments lower it by about 10 meV per atom) and hcp Zn.", "The relaxed crystal is itself among the listed phases, one from the Materials Project, and the Materials Project or the COD lists a sample in its space group.", "The magnetic order is undecided, since the lowest states are too close to rank with confidence."]}, "run_times": {"relaxation_and_ground_state": ["r²SCAN single point, 7 runs: from 13 s (6 atoms, 150 k-points, spin-polarised) to 5.9 min (6 atoms, 972 k-points, spin-polarised) on 4 vCPUs (AMD EPYC), summing to 13 min.", "r²SCAN single point, 6 runs (spin-polarised): from 60 s (12 atoms, 288 k-points, light settings) to 4.0 min (12 atoms, 432 k-points) on 16 vCPUs (AMD EPYC), summing to 11 min.", "r²SCAN relaxation, 3 runs (spin-polarised): from 95 s (6 atoms, 441 k-points, 8 steps) to 3.9 min (12 atoms, 432 k-points, 7 steps) on 16 vCPUs (AMD EPYC), summing to 7.2 min.", "r²SCAN single point with band energies (6 atoms, 864 k-points, bands at 317 k-points, spin-polarised): 4.1 min on 16 vCPUs (AMD EPYC).", "Together these used 6.9 vCPU-hours."]}}